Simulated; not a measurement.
{"step": "Me-amd* + CH3CH2OH* → HMe-amd* + CH3CH2O*", "abbreviations": {"HMe-amd": "N,N'-dimethylacetamidine, C4H10N2", "Me-amd": "N,N'-dimethylacetamidinate, C4H9N2"}, "face": "Ni(111)", "about": "Part of a network of reactions for the thermal atomic layer deposition of Ni on itself. The slab was cut from the crystal at rev-vdW-DF2's lattice (a = 3.497 Å), and is 6.1 Å thick, with its lowest 50% of atoms held. It's a magnet in rev-vdW-DF2, with up to 0.7 μB on an atom, and the learned potentials that proposed its structures take no spin. In rev-vdW-DF2's tests of this slab with Cl, CO and an adatom, a finer k-mesh than the energies' moved an energy of adsorption by up to 0.01 eV (0.8%), a wider cell (where the site was the same) by 0.007 eV (0.4%), and more held layers by 0.01 eV (0.6%), where the percentages are of those energies' mean size. r²SCAN+rVV10 makes the clean slab a stronger magnet than rev-vdW-DF2 does (0.81 μB an atom against 0.65), and can stand apart on it: counted from CH₄ and H₂, it puts a C atom 0.48 eV higher, against at most 0.13 on the pure metals without spin.", "method": "Plane-wave PAW DFT in our DFT code. rev-vdW-DF2 made the structures and vibrations, from starts that learned potentials proposed, and r²SCAN+rVV10, optB88-vdW and RPBE are single points on those structures. optB88-vdW is close kin to rev-vdW-DF2, so their agreement shows little, and RPBE has no dispersion, so it binds large fragments too weakly. A star marks what is adsorbed. Each fragment is alone in its cell on a clean face, where a film that grows is crowded and rough. Energies are electronic, with no zero-point energy unless they say so. The slab is Ni64, with its lowest 32 atoms held, in a cell of 0.85 nm² by 25 Å, with a dipole correction. Its k-mesh is 2×2 shifted for structures and 3×3 shifted for energies, which are extrapolated from a Gaussian smearing of 0.2 eV. Each energy had a search for lower electronic states. rev-vdW-DF2's also tested for a magnet, and the other methods have spin only where it found one. Wavenumbers are with the slab held still, so by the reduced mass the stretch of a bond to one of its atoms is too low, by up to about half where that atom is much the lighter. Reactants and products are each at their lowest found, and apart, from runs that aren't among those timed here. Atoms count as bonded within 1.22 times the sum of their covalent radii plus 0.1 Å, and hollows of different stacking aren't told apart.", "search": "The learned potential PET-MAD began 18 scans and 40 guesses with the bonds half made, and refined the lowest, which it also tried at 24 other places. Another learned potential climbed from 32 copies of the lowest tops. DFT tried 4 of the lowest paths, and a lower one may exist. Moves between sites and conformers are taken to be faster than the step. One calculator jumped between all these structures, which is the likely cause of any warning on its trajectory's energy.", "known_errors": ["Against 15 barriers of small molecules on Ru, Rh, Ir and NiAl, derived from measurements (three are those of functionals that match molecular beams, one of them RPBE), the mean absolute error was 0.41 eV (46% of the mean size) in rev-vdW-DF2, 0.50 (55%) in r²SCAN+rVV10, 0.35 (39%) in optB88-vdW and 0.16 (18%) in RPBE. On average rev-vdW-DF2 put the 7 from the gas 0.56 eV (77%) too low, the 5 splittings on the surface 0.29 eV (31%) too low and the 3 recombinations 0.28 eV (22%) too high. In rev-vdW-DF2, 29 differences between them of over 0.2 eV (0.87 on average) were 58% off, and 86% had the right sign. So rev-vdW-DF2 missed our pass mark (0.2 eV and 25%, with differences under 50% off and 85% right in sign). RPBE met it. Trends between faces are barely tested. No measured case had a halogen, a precursor or a large ligand, or was on Mo or a silicide.", "A random 162 steps were searched again on PET-MAD alone, about three times as hard and from another seed. In rev-vdW-DF2 its top was over 0.1 eV lower (about 14% of a typical barrier) in 24, and that much higher in 11. Only 10 of the lower ones were converged saddles that lead to the products, and those were at most 0.5 eV lower.", "As a test of the program alone, VASP made r²SCAN+rVV10 single points on the same structures for 1099 steps of smaller fragments without spin. Its barriers differed from our DFT code's by a mean 0.004 eV (0.6% of their mean size), and by at most 0.03."], "outcome": "The top is a saddle that was converged on DFT's forces, with a negative curvature along its mode. DFT relaxations from its two sides gave the structures before and after it. Those could stop at 0.05 eV/Å, so either may be a shelf and no true minimum.", "top_above_the_reactants_eV": {"rev-vdW-DF2": 0.19, "r²SCAN+rVV10": 0.32, "optB88-vdW": 0.2, "RPBE": 0.68, "range": "0.49 eV, 141% of their mean size (0.13 eV without RPBE)"}, "reaction_energy_eV": {"rev-vdW-DF2": -0.35, "r²SCAN+rVV10": -0.41, "optB88-vdW": -0.32, "RPBE": 0.11, "range": "0.52 eV, 175% of their mean size (0.09 eV without RPBE)", "signs": "differ, but only by RPBE's"}, "rates": {"about": "By transition-state theory, at kT/h over the highest in free energy of the top and the two sides, with no tunnelling, diffusion or count of equivalent paths. Where two fragments meet, a constant is per site, and is to be multiplied by both coverages. The adsorbate's atoms vibrate harmonically on a rigid slab, with imaginary modes and those under 50 cm⁻¹ raised to that, which understates the entropy of what is loosely bound.", "°C": [200, 300, 400], "forward": {"rev-vdW-DF2_zero_point_change_to_the_top_eV": -0.14, "rev-vdW-DF2_prefactor_over_the_top_at_300_°C_per_s": "8.2e+10", "log10_rate_constant_per_s": {"rev-vdW-DF2": [10.4, 10.5, 10.5], "r²SCAN+rVV10": [9.0, 9.3, 9.5], "optB88-vdW": [10.2, 10.3, 10.4], "RPBE": [5.2, 6.2, 6.9], "range": [5.2, 4.3, 3.6], "range_without_RPBE": [1.4, 1.2, 1.0]}}, "backward": {"rev-vdW-DF2_zero_point_change_to_the_top_eV": -0.17, "rev-vdW-DF2_prefactor_over_the_top_at_300_°C_per_s": "1.0e+13", "log10_rate_constant_per_s": {"rev-vdW-DF2": [9.0, 9.8, 10.3], "r²SCAN+rVV10": [7.0, 8.1, 8.9], "optB88-vdW": [9.3, 10.0, 10.5], "RPBE": [8.8, 9.6, 10.1], "range": [2.3, 1.9, 1.6], "range_without_RPBE": [2.3, 1.9, 1.6]}}}, "in_rev-vdW-DF2": {"apart": {"Me-amd*": "N to 1 Ni; N to 2 Ni", "CH3CH2OH*": "O to 1 Ni", "CH3CH2O*": "O to 3 Ni", "HMe-amd*": "N to 2 Ni; C to 1 Ni; N to 1 Ni"}, "along_the_path": {"before": {"eV_against_the_top_on_the_structures_mesh": -0.08, "parting_O23–H24_Å": 1.02, "forming_N5–H24_Å": 1.68, "bonded": "N to 1 Ni; C to 1 Ni; N to 2 Ni; O to 1 Ni"}, "top": {"eV_against_the_top_on_the_structures_mesh": 0.0, "parting_O23–H24_Å": 1.22, "forming_N5–H24_Å": 1.29, "bonded": "N to 1 Ni; C to 1 Ni; N to 2 Ni; O to 1 Ni"}, "after": {"eV_against_the_top_on_the_structures_mesh": -0.09, "parting_O23–H24_Å": 1.61, "forming_N5–H24_Å": 1.07, "bonded": "N to 1 Ni; C to 1 Ni; N to 2 Ni; O to 1 Ni"}}, "at_the_top": {"bonds_to_the_slab_Å": {"N5–Ni(s)": [2.0], "C6–Ni(s)": [1.99], "N11–Ni(s)": [1.93, 1.97], "O23–Ni(s)": [1.95]}, "own_bonds_Å": {"C1–N5": 1.47, "N5–C6": 1.43, "C6–C7": 1.52, "C6–N11": 1.45, "N11–C12": 1.48, "C16–C20": 1.52, "C20–O23": 1.43, "N5–H24": 1.29, "O23–H24": 1.22}, "bader_charge_e": -0.74, "bader_charges_e": {"C1": 0.3, "N5": -1.02, "C6": 0.56, "C7": 0.02, "N11": -0.98, "C12": 0.3, "C16": 0.02, "C20": 0.5, "O23": -1.07}, "work_function_eV": {"clean": 5.33, "with_it": 3.81}, "d_band_centre_of_the_bonded_atoms_when_clean_eV": -1.46, "moment_of_the_cell_μB": {"clean": 41.45, "with_it": 40.53}, "largest_move_of_a_slab_atom_Å": 0.17, "wavenumbers_cm-1": "911i 62 78 96 109 116 135 163 167 189 196 234 247 249 264 283 303 320 341 368 411 510 515 574 630 743 776 867 893 979 998 1022 1038 1066 1067 1073 1085 1121 1124 1159 1200 1258 1285 1334 1338 1350 1376 1387 1406 1409 1415 1417 1417 1424 1432 1438 1441 1568 2853 2876 2884 2888 2893 2896 2940 2957 2965 2972 2992 3003 3007 3026", "structure_Å": "C1 0.00 0.00 2.87; H2 -1.09 -0.14 2.80; H3 0.27 0.21 3.93; H4 0.48 -0.94 2.57; N5 0.38 1.12 2.00; C6 1.77 1.43 1.90; C7 2.70 0.82 2.94; H8 2.69 -0.28 2.90; H9 3.73 1.15 2.74; H10 2.42 1.13 3.96; N11 2.02 2.81 1.56; C12 2.07 3.73 2.72; H13 1.13 3.65 3.30; H14 2.18 4.76 2.37; H15 2.93 3.49 3.38; C16 -2.57 4.57 3.37; H17 -2.99 5.06 2.47; H18 -3.32 4.63 4.18; H19 -1.67 5.13 3.67; C20 -2.23 3.12 3.07; H21 -3.14 2.57 2.75; H22 -1.84 2.62 3.97; O23 -1.23 3.03 2.06; H24 -0.43 2.11 2.14; Ni(s) -0.23 0.89 0.12; Ni(s) 2.20 0.85 0.06; Ni(s) 0.95 3.17 0.00; Ni(s) 3.37 3.04 0.16; Ni(s) -1.55 3.10 0.14"}}, "run_times": ["a search for a fragment's poses with the learned potential PET-MAD (79 atoms): 631 s on 16 vCPUs (AMD EPYC).", "a search for a step's saddles with the learned potential PET-MAD (88 atoms): 1,567 s on 16 vCPUs (AMD EPYC).", "rev-vdW-DF2 search for a saddle and its ends in our DFT code, with the learned potential PET-MAD choosing the steps, 2 runs (88 atoms): 875 to 1,367 s each on 16 vCPUs (AMD EPYC, Intel Xeon).", "rev-vdW-DF2 relaxation of a slab in our DFT code (64 atoms): 78 s on 16 vCPUs (AMD EPYC).", "rev-vdW-DF2 single point on a slab in our DFT code, with a search for lower electronic states, 3 runs (64 to 88 atoms): 123 to 237 s each on 16 vCPUs (AMD EPYC).", "r²SCAN+rVV10 single point on a slab in our DFT code, with a search for lower electronic states, 2 runs (64 to 88 atoms): 859 to 1,903 s each on 16 vCPUs (AMD EPYC, Intel Xeon).", "optB88-vdW single point on a slab in our DFT code, with a search for lower electronic states, 2 runs (64 to 88 atoms): 463 to 559 s each on 16 vCPUs (Intel Xeon).", "RPBE single point on a slab in our DFT code, with a search for lower electronic states, 2 runs (64 to 88 atoms): 164 to 187 s each on 16 vCPUs (AMD EPYC, Intel Xeon).", "searches for saddles and their ends with a learned potential, and not DFT (88 atoms): 18 s on one shared H100.", "rev-vdW-DF2 force constants of an adsorbate by finite differences in our DFT code, 4 runs (88 atoms): 768 to 2,669 s each on 16 vCPUs (AMD EPYC, Intel Xeon)."]}